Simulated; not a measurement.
{"formula": "Ti4AuSiC2", "space_group": "P-6m2", "property": "optical response and colour of a metal", "method": {"name": "r²SCAN", "program": "dft", "known_error": "In our tests on 21 metals, its reflectance near 633 nm missed the measured one by 4 percentage points in the median, but by 19 to 28 in copper, TiN and AuAl₂, and in an earlier test by 38 in VN."}, "notes": ["The spectrum is that of independent particles, without local fields or spin–orbit coupling. The free electrons' damping isn't calculated, but taken as 0.1 eV. The transitions between bands are smeared by 0.1 eV, and their lifetimes, which would smooth peaks and dips, are left out.", "A reflectance is a flat surface's at normal incidence, and the colour is that of its mirror reflection in daylight. They and ε are means over polarisations. The film is free-standing and has that mean ε, and the sunlight is AM1.5G. The sphere is far smaller than the wavelength, and a value for a range is a mean over photon energy. The dip is the lowest clear local minimum from 390 to 750 nm, and its place is only rough.", "The lowest plasmon is taken as the first energy at which ε₁ rises through zero with an ε₂ under 2, or under 5 if that zero is sharp. The strongest peak of energy loss can lie far higher. Over 8 eV ε₁ often grazes zero, so the plasmon can be many eV wide, and another zero could have counted. Its energy hasn't been tested against measurement."], "structure": {"cell": {"a": 3.055, "c": 13.22}, "sites": [["Ti", "2g", 0, 0, 0.3468], ["Ti", "2h", "1/3", "2/3", 0.1702], ["Au", "1a", 0, 0, 0], ["Si", "1d", "1/3", "2/3", 0.5], ["C", "2i", "2/3", "1/3", 0.2571]], "relaxed_in": "r²SCAN", "starting_structure": "a calculated one from the Open Quantum Materials Database"}, "values": {"unscreened_plasma_energy_of_free_electrons_eV": 2.94, "least_unscreened_plasma_energy_over_polarisations_eV": 2.48, "polarisation_of_plasmon_and_onset": "across c", "lowest_plasmon_eV": 15.47, "interband_onset_eV": null, "reflectance_percent": {"450 nm": 45, "550 nm": 51, "633 nm": 48, "650 nm": 50}, "permittivity_at_633_nm": {"ε1": 1.7, "ε2": 16}, "dip_in_reflectance": {"wavelength_nm": 400, "reflectance_percent": 43}, "interband_ε2": {"0.5 eV": 46, "0.75 eV": 51, "1 eV": 53, "1.25 eV": 33, "1.5 eV": 25, "2 eV": 16, "3 eV": 13, "5 eV": 12}, "colour_CIELAB": {"L*": 76, "a*": -5, "b*": 4, "C*": 6}, "sunlight_absorbed_by_an_opaque_piece_percent": 44, "daylight_through_a_10_nm_film_percent": 24, "width_of_hyperbolic_range_eV": 0.0, "absorption_of_a_small_sphere_in_water_um2_per_um3": {"400 to 700 nm": 15, "700 to 1350 nm": 5.1}, "mean_interband_ε2_from_800_to_2500_nm": 43}, "ground_state": {"method": "r²SCAN", "program": "dft", "energy_above_hull_meV_per_atom": 47, "magnetic_order": "none"}, "notes_on_the_results": {"notes": ["The free electrons' plasma energy is 2.94 eV (3.2 across c and 2.5 along c). The plasmon is given for light polarised across c, where the crystal conducts best. That polarisation's ε₁ first rises through zero at 0.41 eV, but with an ε₂ of 65 that is too damped to count as a plasmon. The lowest zero that is sharp, or has little loss, is the plasmon at 15.47 eV.", "Up to 8 eV, the mean ε₂ of the transitions between bands has a local peak of 62 at 0.9 eV. For light polarised across c, the ε₂ of the transitions between bands is already over 1 at 0.3 eV, the lowest energy that is looked at, so no onset is given. A clear window, in which it stays under 1 just above the plasmon, is looked for only where the plasmon lies under 5 eV.", "At 633 nm, depending on the polarisation, it reflects 51% across c and 42% along c, a contrast of 9 points.", "The absorption of a small sphere of it in water has no strong, clear peak between 0.5 and 5 eV, but rises to 37 μm² per μm³ by 5 eV. The sphere's plasmon needs ε₁ near −3.5 and a small ε₂.", "From 3.26 eV to 4.25 eV, ε₁ is negative for one polarisation and positive for another, and that is the widest of several such stretches. But to count as hyperbolic it has to be larger in size than ε₂ in both, and no such range is 0.05 eV wide. Within that stretch it comes nearest at 3.40 eV, where ε is −1.8 + 14i across c and 7.3 + 13i along c."]}, "run_times": {"this_property": ["r²SCAN single point with independent-particle optics (8 atoms, 784 k-points, 95 bands, k·p interpolation between the k-points): 67 s on 4 vCPUs (AMD EPYC)."]}}